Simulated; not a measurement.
{"formula": "CsHoZnSe3", "space_group": "Cmcm", "property": "electric field gradients and quadrupole couplings", "method": {"name": "r²SCAN+rVV10", "program": "our DFT code", "known_error": "In our tests on 74 crystals, 83 quadrupole couplings of various elements lay typically 10% from the measured ones, and within 25% four times in five, though small ones can be far off."}, "notes": ["The gradients are for atoms at rest. Vzz is the tensor's principal value of largest size. A coupling is the size of eQVzz/h, for the isotope's tabulated quadrupole moment Q (Stone, IAEA, INDC(NDS)-0833, 2021). A site's number counts its element's sites in the structure's order.", "Any hyperfine field from the 4f moments of Ho is left out.", "The remaining notes are on the crystal's structure and ground state.", "Ho is calculated as trivalent, with its 4f electrons held in the core, so their moment and levels are left out. Its PAW file is pslibrary's, regenerated with an added f projector that was set by agreement with VASP.", "The gap in r²SCAN+rVV10 is usually too narrow, but the 4f levels that are left out, above all Pr's and Tb's, can really lie inside a wide gap, and make the real one narrower still."], "values": {"sites": {"Cs": {"Vzz_1e21_V_per_m2": 5.87, "asymmetry": 0.43, "isotope": "133Cs", "quadrupole_coupling_size_MHz": 0.487, "highest_NQR_line_MHz": 0.102}, "Ho": {"Vzz_1e21_V_per_m2": null}, "Zn": {"Vzz_1e21_V_per_m2": -3.73, "asymmetry": 0.2, "Vzz_axis": "along c", "isotope": "67Zn", "quadrupole_coupling_size_MHz": 11.0, "highest_NQR_line_MHz": 3.27}, "Se1": {"Vzz_1e21_V_per_m2": 11.1, "asymmetry": 0.65}, "Se2": {"Vzz_1e21_V_per_m2": 15.6, "asymmetry": 0.0}}}, "structure": {"cell": {"a": 4.105, "b": 15.796, "c": 10.836}, "sites": [["Cs", "4c", 0, 0.2588, 0.25], ["Ho", "4a", 0, 0, 0], ["Zn", "4c", 0, 0.5407, 0.25], ["Se", "4c", 0, 0.946, 0.25], ["Se", "8f", 0, 0.3813, 0.5572]], "relaxed_in": "r²SCAN+rVV10", "starting_structure": "a measured one from the Crystallography Open Database"}, "ground_state": {"method": "r²SCAN+rVV10", "program": "our DFT code", "energy_above_hull_meV_per_atom": 0, "magnetic_order_without_4f_moments": "none"}, "notes_on_the_results": {"notes": ["In 10²¹ V/m², Vzz comes out as +6.21 (asymmetry 0.21) at Ho. That isn't given as a value, since the 4f electrons are frozen as a round shell, which leaves out their own gradient."]}, "run_times": {"this_property": ["Our DFT code, r²SCAN+rVV10 single point with electric field gradients (12 atoms, 120 k-points): 32 s on 4 vCPUs (AMD EPYC)."]}}